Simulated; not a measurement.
{"formula": "Ba3AgO", "space_group": "C2/m", "property": "band gap", "method": {"name": "HSE06, without phonons or spin–orbit coupling", "program": "dft", "known_error": "In our tests HSE06 closed several narrow gaps, of up to 0.3 eV, and an optical one of 0.75 eV. A zero can also be false where the real crystal has a lower symmetry."}, "notes": ["The calculation keeps the crystal's symmetry, so it could miss a gap that needs orbitals or charges to order, or atoms to pair."], "values": {"band_gap_eV": 0.0}, "structure": {"cell": {"a": 14.261, "b": 10.695, "c": 4.922, "beta": 90.84}, "sites": [["Ba", "4i", 0.1068, 0, 0.7944], ["Ba", "8j", 0.1168, 0.3072, 0.2219], ["Ag", "4i", 0.2813, 0, 0.2598], ["O", "4g", 0, 0.1635, 0]], "relaxed_in": "r²SCAN+rVV10", "starting_structure": "a calculated one from the Alexandria database"}, "ground_state": {"method": "r²SCAN+rVV10", "program": "dft", "energy_above_hull_meV_per_atom": 107, "band_gap_eV": 0.0, "magnetic_order": "none"}, "run_times": {"this_property": ["HSE06 single point with band energies (10 atoms, 45 k-points, bands at 10 k-points): 46 s on 16 vCPUs (Intel Xeon).", "HSE06 single point (10 atoms, 45 k-points): 34 s on 16 vCPUs (Intel Xeon).", "Together these used 21 vCPU-minutes."]}}